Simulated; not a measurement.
{"material": "amorphous Sn₅₄In₄₆ oxide", "family": "amorphous oxide semiconductors", "design": {"base": "In", "second": "Sn", "second_percent": 54, "third": null, "third_percent": 0, "fourth": null, "fourth_percent": 0}, "nominal_atomic_percent": {"In": 16.61, "O": 63.9, "Sn": 19.49}, "method": "One cell of this glass, which learned potentials quenched from the melt and DFT then relaxed. One cell's values scatter about the glass's. Springs kept the hot anions from pairing. So fast a quench leaves more disorder than a real glass has, and the composition may really crystallise or unmix. VASP then calculated the cells in r²SCAN+rVV10 at one k-point, without spin. A cell counts as relaxed if no force is over 0.15 eV/Å. A learned potential proposes how the ions follow a strain or a field, and directions in which it slides are pinned. That can leave one cell's modulus a fifth too high. The moduli are Voigt's averages, an upper bound. Neighbours are counted within 1.32 times the cation's usual distance to its three nearest anions, and their means are over the cations. The mean bond length averages each kind of bond's median. The formation energy is from the elements' crystals and molecules, whose runs had their own cutoff and k-meshes, with no correction. The electrons' responses are plain r²SCAN's. ε∞ is from our DFT code, by perturbation theory on a 3×3×3 mesh, with the cells as VASP had relaxed them. The ions' part of κ is VASP's, with Born charges from a finite field at one k-point. The spectrum is VASP's, of independent electrons on a 3×3×3 mesh, with the empty bands raised by HSE06's shift. Tauc's line is fitted where α is 30,000 to 200,000 per cm, and no gap is given where it ends well below the cells' lowest transitions. The index is at 633 nm, from our DFT code's ε∞, with that spectrum's dispersion.", "check_against_measurements": {"summary": "Against measurements on dense films and bulk glasses of oxides and oxynitrides, this method's mean error, and its root-mean-square error in a change, were: density 1% low and 5% (45 cases); Young's modulus 18% low and 21% (29 cases); index 1% high and 3% (34 cases); dielectric constant κ 3% low and 37% (76 cases); Tauc gap 13% low and 23% (31 cases, and 1 with no value). Over amorphous materials of all sorts, they were 1% high and 2% for 50 bond lengths, and 1% high and 13% for 53 coordination numbers. No formation energy or thermal conductivity was compared. Those cases had ε∞ from VASP's finite field at one k-point, so the index and κ with our DFT code's ε∞ haven't been compared with measurements.", "properties": {"density": {"bar": "met", "least_change_taken_as_resolved": "12%"}, "Young's modulus": {"bar": "missed, with an error in a change of 21% (23% among films), against a bar of 11% and 64% for predicting no change", "least_change_taken_as_resolved": "26%"}, "refractive index": {"bar": "missed, with an error in a change of 4.1% among films, against a bar of 3.5% and 19% for predicting no change", "least_change_taken_as_resolved": "7%"}, "dielectric constant κ": {"bar": "missed, with an error in a change of 37% (45% among films), against a bar of 15% and 90% for predicting no change", "least_change_taken_as_resolved": "57%"}, "mean bond length": {"bar": "missed, with an error in a change of 2.7% among films, against a bar of 2% and 22% for predicting no change", "least_change_taken_as_resolved": "4%"}, "mean coordination number": {"bar": "missed, with an error in a change of 13% (15% among films), against a bar of 10% and 69% for predicting no change", "least_change_taken_as_resolved": "17%"}}}, "atoms_in_the_cell": {"In": 16, "O": 62, "Sn": 19}, "density_g_per_cm3": 6.673, "youngs_modulus_gpa": 120.52, "mean_coordination": 5.8, "mean_bond_length_angstrom": 2.105, "formation_energy_ev_per_atom": -1.781, "static_dielectric_constant": 15.435, "refractive_index": 2.145, "bulk_modulus_gpa": 110.039, "shear_modulus_gpa": 45.74, "electronic_dielectric_constant": 4.345, "hse06_gap_between_levels_at_gamma_ev": 2.142, "failures": [], "structure_from_the_learned_potential": {"cubic_cell_side_angstrom": 10.828, "positions_angstrom": {"In": [[7.573, 3.001, 9.129], [10.143, 9.192, 1.412], [3.686, 5.591, 10.454], [1.785, 6.522, 2.649], [4.49, 3.317, 7.94], [5.737, 6.886, 7.638], [10.009, 1.892, 6.503], [9.344, 0.466, 9.656], [4.302, 10.145, 8.333], [0.629, 9.089, 8.49], [3.774, 5.059, 5.286], [10.255, 3.255, 0.823], [10.471, 7.729, 5.242], [8.506, 6.835, 2.61], [3.825, 0.076, 3.21], [1.185, 3.253, 8.722]], "O": [[2.019, 0.679, 4.344], [10.818, 4.584, 10.223], [2.328, 7.177, 9.855], [7.429, 5.441, 1.363], [5.172, 6.068, 3.648], [5.627, 3.185, 9.726], [1.023, 8.292, 6.669], [2.94, 4.318, 8.96], [9.707, 10.067, 7.926], [5.29, 5.016, 6.786], [1.129, 1.559, 7.314], [10.794, 9.954, 10.396], [6.72, 7.853, 0.972], [7.404, 10.303, 9.436], [4.007, 1.288, 7.908], [8.491, 3.091, 5.411], [0.264, 2.892, 4.815], [2.945, 2.174, 0.075], [9.364, 7.184, 0.548], [7.096, 8.213, 3.688], [1.48, 7.737, 4.218], [6.437, 2.733, 7.002], [1.036, 2.612, 2.064], [8.263, 4.965, 9.348], [5.308, 9.812, 2.062], [2.329, 10.028, 9.561], [7.698, 5.909, 6.861], [0.152, 0.248, 1.863], [10.394, 3.887, 7.595], [3.194, 3.271, 6.222], [2.963, 10.061, 6.716], [10.381, 5.575, 2.825], [4.489, 4.357, 1.263], [0.327, 1.855, 10.126], [9.627, 8.571, 3.389], [7.841, 5.181, 3.958], [2.543, 4.811, 3.65], [9.341, 2.576, 2.654], [8.286, 10.312, 1.297], [8.654, 8.502, 5.967], [5.78, 8.932, 7.37], [9.833, 0.335, 4.799], [3.739, 6.901, 6.342], [8.761, 1.728, 8.131], [6.197, 0.873, 0.492], [5.504, 6.187, 9.632], [5.795, 3.48, 4.46], [7.717, 7.593, 8.753], [10.588, 7.002, 8.765], [3.75, 7.334, 1.574], [2.702, 10.287, 1.42], [4.015, 2.058, 2.465], [7.205, 0.653, 3.64], [4.763, 9.198, 10.137], [7.37, 10.776, 6.118], [8.597, 2.135, 0.057], [1.962, 5.211, 0.983], [6.544, 2.914, 1.798], [4.574, 0.848, 5.082], [1.038, 7.896, 1.162], [3.989, 8.94, 4.117], [10.129, 5.748, 5.724]], "Sn": [[0.426, 6.466, 10.615], [8.216, 9.813, 4.465], [2.723, 3.579, 2.079], [7.814, 1.4, 1.832], [4.919, 2.348, 0.586], [2.76, 8.431, 5.617], [6.169, 4.6, 2.705], [6.389, 1.536, 5.339], [6.999, 4.42, 5.817], [9.483, 5.634, 7.765], [7.417, 6.499, 10.427], [7.809, 9.352, 7.669], [0.254, 1.322, 3.535], [6.455, 9.734, 0.337], [1.548, 0.601, 0.244], [3.005, 8.683, 0.245], [2.814, 1.26, 6.181], [9.773, 4.296, 4.264], [5.27, 7.976, 2.863]]}}, "structure_relaxed_by_dft": {"cubic_cell_side_angstrom": 10.816, "positions_angstrom": {"In": [[7.561, 3.011, 9.122], [10.129, 9.179, 1.404], [3.688, 5.589, 10.452], [1.77, 6.513, 2.645], [4.492, 3.324, 7.938], [5.736, 6.886, 7.647], [9.993, 1.854, 6.503], [9.329, 0.473, 9.652], [4.312, 10.142, 8.323], [0.629, 9.106, 8.465], [3.736, 5.072, 5.305], [10.249, 3.273, 0.819], [10.45, 7.712, 5.23], [8.497, 6.818, 2.606], [3.826, 0.078, 3.209], [1.204, 3.233, 8.709]], "O": [[2.015, 0.661, 4.343], [0.01, 4.583, 10.192], [2.331, 7.172, 9.834], [7.415, 5.425, 1.362], [5.154, 6.056, 3.656], [5.619, 3.193, 9.73], [1.005, 8.303, 6.65], [2.942, 4.325, 8.952], [9.695, 10.083, 7.898], [5.285, 5.029, 6.772], [1.129, 1.53, 7.316], [10.777, 9.932, 10.37], [6.723, 7.842, 0.978], [7.389, 10.303, 9.42], [4.009, 1.295, 7.91], [8.47, 3.065, 5.406], [0.263, 2.868, 4.819], [2.941, 2.164, 0.066], [9.361, 7.169, 0.54], [7.08, 8.206, 3.686], [1.472, 7.734, 4.207], [6.425, 2.736, 7.003], [1.033, 2.612, 2.063], [8.272, 4.964, 9.35], [5.296, 9.797, 2.054], [2.332, 10.03, 9.552], [7.71, 5.889, 6.868], [0.154, 0.248, 1.848], [10.401, 3.857, 7.578], [3.179, 3.271, 6.225], [2.961, 10.051, 6.718], [10.368, 5.546, 2.807], [4.484, 4.358, 1.272], [0.323, 1.855, 10.12], [9.613, 8.551, 3.375], [7.833, 5.172, 3.958], [2.532, 4.807, 3.655], [9.329, 2.584, 2.661], [8.283, 10.305, 1.29], [8.636, 8.486, 5.957], [5.773, 8.928, 7.342], [9.824, 0.309, 4.776], [3.714, 6.907, 6.353], [8.744, 1.736, 8.129], [6.184, 0.87, 0.49], [5.504, 6.176, 9.63], [5.793, 3.468, 4.457], [7.692, 7.606, 8.752], [10.577, 7.003, 8.742], [3.749, 7.314, 1.567], [2.704, 10.279, 1.421], [3.998, 2.06, 2.468], [7.197, 0.652, 3.626], [4.762, 9.172, 10.122], [7.362, 10.771, 6.109], [8.589, 2.151, 0.062], [1.953, 5.201, 0.984], [6.53, 2.905, 1.812], [4.572, 0.853, 5.081], [1.043, 7.895, 1.159], [3.978, 8.929, 4.113], [10.145, 5.722, 5.705]], "Sn": [[0.434, 6.468, 10.589], [8.2, 9.798, 4.451], [2.716, 3.584, 2.081], [7.81, 1.406, 1.824], [4.91, 2.347, 0.592], [2.745, 8.432, 5.611], [6.156, 4.593, 2.709], [6.391, 1.541, 5.327], [6.991, 4.416, 5.815], [9.503, 5.604, 7.754], [7.417, 6.494, 10.416], [7.802, 9.351, 7.653], [0.26, 1.311, 3.527], [6.45, 9.72, 0.335], [1.553, 0.601, 0.237], [3.006, 8.675, 0.246], [2.81, 1.259, 6.179], [9.759, 4.266, 4.253], [5.257, 7.961, 2.863]]}}, "run_times": ["melt and quench on the learned potential PET-MAD-S 1.6, 6 runs (97 atoms): 2,220 to 4,503 s each on 16 vCPUs (AMD EPYC, Intel Xeon).", "r²SCAN response to a field in our DFT code, 4 runs (97 atoms): 26 to 31 s each on one H100."]}